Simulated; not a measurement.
{"formula": "MgRh4In3", "space_group": "I4/mmm", "property": "plasma frequency and Fermi velocity", "method": {"name": "r²SCAN", "program": "The DFT code and BoltzTraP2 26.3.1", "known_error": "In our tests on 28 metals, its plasma frequencies missed the measured ones by 13% in the median and were mostly too high, most of all in the magnets Fe and FeSn, at 1.7 and 2.6 times the measured."}, "notes": ["BoltzTraP2 interpolated the bands from 161 irreducible k-points. The sums over the Fermi surface are at 300 K, without spin–orbit coupling. The plasma frequency is Drude's, unscreened. All electrons are taken to have one mean free path λ, which isn't calculated. Correlations that make electrons heavier are left out."], "structure": {"cell": {"a": 4.49, "c": 12.705}, "sites": [["Mg", "2a", 0, 0, 0], ["Rh", "8g", 0, 0.5, 0.1248], ["In", "2b", 0, 0, 0.5], ["In", "4e", 0, 0, 0.2475]], "relaxed_in": "r²SCAN", "starting_structure": "a calculated one from the Alexandria database"}, "values": {"plasma_frequency_eV": 4.6, "rms_fermi_velocity_1e5_m_per_s": 9.2, "resistivity_times_mean_free_path_1e-16_ohm_m2": 22.9, "lowest_plasma_frequency_eV": 4.42, "highest_plasma_frequency_eV": 4.69, "resistivity_times_mean_free_path_along_best_axis_1e-16_ohm_m2": 22.1, "resistivity_times_mean_free_path_along_worst_axis_1e-16_ohm_m2": 24.7}, "ground_state": {"method": "r²SCAN", "program": "dft", "energy_above_hull_meV_per_atom": 0, "magnetic_order": "none"}, "notes_on_the_results": {"notes": ["The plasma frequency is 4.69 eV in the ab plane and 4.42 along c, with a root mean square of 4.60. On their own k-mesh, these sums have 0.15 states per eV and atom at the Fermi level.", "The resistivity times λ is 22.1 × 10⁻¹⁶ Ω m² in the ab plane and 24.7 along c, with a harmonic mean of 22.9."]}, "run_times": {"this_property": ["r²SCAN single point with band energies, 2 runs (8 atoms, 400 k-points): 19 s (bands at 65 k-points) and 20 s (bands at 161 k-points) on 4 vCPUs (AMD EPYC).", "r²SCAN single point with band energies (8 atoms, 400 k-points, bands at 320 k-points): 16 s on 16 vCPUs (AMD EPYC).", "BoltzTraP2, band interpolation and Boltzmann transport, 2 runs (8 atoms, 6 bands): 11 s (65 irreducible k-points) and 16 s (161 irreducible k-points) on 4 vCPUs (AMD EPYC).", "Together these used 8.7 vCPU-minutes."]}}